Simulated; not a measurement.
{"formula": "Al2V2O7", "space_group": "C2/c", "property": "lattice thermal conductivity", "of": {"temperature_K": 600}, "method": {"name": "the phonons' Boltzmann equation with three-phonon, four-phonon and isotope scattering but none by spins, and wave-like tunnelling between branches, on forces from r²SCAN+U", "program": "The DFT code, phono3py 4.13 and FourPhonon 1.3, with our own scripts for the force constants", "known_error": "In our test of r²SCAN near 300 K on 7 crystals with such strongly damped phonons, it was typically a factor of 1.4 from the measured value, and mostly too low. None of those was a metal or a magnet, or held hydrogen."}, "notes": ["The crystal is taken as perfectly ordered, and any mixing of its elements on one kind of site, as in a solid solution, would usually lower the conductivity, and greatly if their masses differ widely.", "The conductivity is a mean over directions, for the perfect lattice as it is at 0 K, whether or not that survives to this temperature.", "The force constants were fitted to the forces in 68 randomly displaced supercells, with Born charges found by perturbation theory with PBEsol+U, on the crystal as relaxed in that, with a U of 2.4 eV on V.", "The forces are those of the ferromagnetic state that was calculated, at 0 K. Heat that the spins carry is left out, and so is their scattering of phonons. That scattering would lower the lattice's part, above all where the spins are disordered. In our test at 300 K, MnF₂, MnO and MnTe, and NiO and Fe₂O₃ with a U, came out at 0.7 to 1.4 times their measured conductivities, but Cr₂O₃ at 3.4 times.", "The strongest bonds set the cubic forces' share, which says little of a loosely held atom.", "The carriers' medians are weighted by the heat that each mode carries, and that of the free path needn't be the product of the other two. These medians follow whichever modes still carry the heat, so more scattering can raise them.", "Branches are counted from the lowest at each wavevector.", "The phonons' mesh has 350 wavevectors, and a listed mode's share of the heat is that of all its equivalent wavevectors together. The modes nearest Γ also stand for the longer waves that the mesh misses, so their shares, and those of the lowest frequencies, depend on the mesh. The four-phonon rates are sampled at random, so the lifetime and share of a mode that is scattered mostly that way can be far off.", "Tunnelling between branches is in the conductivity, and is left out of the shares of the heat and of the medians.", "The grains' walls are taken to scatter every phonon. The values by axis within one grain have the bulk crystal's tunnelling.", "An element's sites are numbered in the order in which the structure lists them.", "The heat capacity and the diffusivity too are the vibrations' alone.", "Wavevectors q are in the reciprocal axes of the conventional cell.", "The remaining notes are on the crystal's structure and ground state.", "r²SCAN+U can choose the wrong magnetic order, or give one to a crystal that really has none.", "A U can give moments to a compound with one d electron that really has none, as it does the metal SrVO₃, and VO₂, whose ions really pair."], "caution": "Some of these results are doubtful; see the notes after them.", "values": {"conductivity_W_per_m_K": 3.0, "conductivity_by_axis_W_per_m_K": {"a": 3.2, "b": 3.0, "c": 2.9}, "principal_conductivities_W_per_m_K": [2.8, 3.0, 3.2], "isotopically_pure_conductivity_W_per_m_K": 3.0, "conductivity_in_100_nm_grains_W_per_m_K": 2.8, "conductivity_by_axis_within_one_100_nm_grain_W_per_m_K": {"a": 3.0, "b": 2.8, "c": 2.7}, "frequency_below_which_heat_is_carried_in_100_nm_grains_cm-1": {"50%": 121, "90%": 493}, "percent_of_heat_by_the_lowest_three_branches_in_100_nm_grains": 40, "lattice_thermal_diffusivity_mm2_per_s": 0.92, "isochoric_heat_capacity_MJ_per_m3_K": 3.26, "heat_carriers": {"median_free_path_nm": 2.7, "median_speed_km_per_s": 3.0, "median_lifetime_ps": 0.94, "percent_of_heat_capacity_that_carries_half_the_heat": 1.9}, "frequency_below_which_heat_is_carried_cm-1": {"50%": 103, "90%": 460}, "percent_of_heat_by_frequency_cm-1": {"0 to 100": 49, "100 to 200": 23, "200 to 300": 10, "300 to 400": 6, "400 to 500": 4, "500 to 600": 2, "600 to 700": 2, "over 700": 4}, "percent_of_heat_by_branch": {"1": 13, "2": 23, "3": 11, "4": 4, "5": 4, "6": 3, "7 to 66": 42}, "modes_that_carry_the_most_heat": [{"branch": 2, "at": "q = (0, 1/5, 1/5)", "equivalent_wavevectors": 4, "frequency_cm-1": 47, "speed_km_per_s": 4.3, "lifetime_ps": 10, "percent_of_heat": 3.4}, {"branch": 2, "at": "q = (1/7, 0, 0)", "equivalent_wavevectors": 2, "frequency_cm-1": 34, "speed_km_per_s": 4.5, "lifetime_ps": 15, "percent_of_heat": 2.9}, {"branch": 2, "at": "q = (1/7, 1/5, 0)", "equivalent_wavevectors": 4, "frequency_cm-1": 43, "speed_km_per_s": 3.9, "lifetime_ps": 10, "percent_of_heat": 2.8}, {"branch": 2, "at": "q = (0, 1/5, 0)", "equivalent_wavevectors": 2, "frequency_cm-1": 39, "speed_km_per_s": 4.5, "lifetime_ps": 12, "percent_of_heat": 2.7}, {"branch": 3, "at": "q = (0, 0, 1/5)", "equivalent_wavevectors": 2, "frequency_cm-1": 60, "speed_km_per_s": 7.7, "lifetime_ps": 4.7, "percent_of_heat": 2.4}, {"branch": 1, "at": "q = (1/7, 0, −1/5)", "equivalent_wavevectors": 2, "frequency_cm-1": 38, "speed_km_per_s": 4.4, "lifetime_ps": 13, "percent_of_heat": 2.4}, {"branch": 1, "at": "q = (0, 1/5, 0)", "equivalent_wavevectors": 2, "frequency_cm-1": 27, "speed_km_per_s": 3.5, "lifetime_ps": 16, "percent_of_heat": 2.1}, {"branch": 2, "at": "q = (0, 0, 1/5)", "equivalent_wavevectors": 2, "frequency_cm-1": 28, "speed_km_per_s": 4.0, "lifetime_ps": 15, "percent_of_heat": 2.0}], "heat_capacity_weighted_anharmonic_linewidth_percent_of_frequency": 5.5, "cubic_forces_at_classical_thermal_displacements_percent_of_harmonic": 20, "four_phonon_percent_of_heat_carrying_phonons_scattering": 17, "tunnelling_percent_of_conductivity": 42}, "structure": {"cell": {"a": 6.485, "b": 8.013, "c": 10.089, "beta": 106.77}, "sites": [["Al", "8f", 0.0521, 0.1713, 0.4861], ["V", "8f", 0.2353, 0.4753, 0.1984], ["O", "4e", 0, 0.5093, 0.25], ["O", "8f", 0.0496, 0.0282, 0.6267], ["O", "8f", 0.1686, 0.2943, 0.1059], ["O", "8f", 0.2243, 0.3368, 0.5905]], "relaxed_in": "r²SCAN+U (U = 1 eV on V)", "starting_structure": "a calculated one from the Alexandria database"}, "ground_state": {"method": "r²SCAN+U", "program": "dft", "energy_above_hull_meV_per_atom": 84, "magnetic_order": "ferromagnetic", "kind_of_order_is_decided_in_this_method": false}, "notes_on_the_results": {"notes": ["The direction of the lowest principal value lies 15° from the normal to a and b.", "The conductivity would be 16% higher without four-phonon scattering, and unchanged in the relaxation-time approximation.", "Our own correction for the longest sound waves, which phono3py's mesh samples poorly, gives 7% of the conductivity.", "Tunnelling isn't calculated again for the mean values without four-phonon scattering, with one isotope of each element and in grains, but is held at 1.2 W/(m K).", "By the fitted force constants, the lowest optical mode at Γ is 74 cm⁻¹, moving the atoms mostly along b, with 51% of its kinetic energy on O (21% on O4 and 15% on O3), 28% on Al and 21% on V; and the lowest mode of the waves that double the cell, at q = (0, 0, 1/2), is 47 cm⁻¹, moving the atoms mostly along b, with 46% of its kinetic energy on O (15% on O3 and 15% on O4), 31% on V and 23% on Al.", "At 600 K its phonons are strongly damped. Heat then also shifts their frequencies, which is left out, and can change the value by a third or more.", "A separate calculation of its harmonic spectrum, by frozen waves, found no imaginary mode at its own wavevectors.", "The remaining notes are on the crystal's structure and ground state.", "The magnetic order is undecided, since the lowest states are too close to rank with confidence.", "The gap depends on the order: in r²SCAN+U and on the same k-points, another state, with opposed spins and no net moment, has a gap that is 0.19 eV wider."]}, "run_times": {"this_property": ["Drawing of randomly displaced supercells: 3 s on 4 vCPUs (AMD EPYC).", "r²SCAN+U single point, 74 runs (spin-polarised): from 32 s (66 atoms, 2×2×2 k-mesh) to 5.7 min (110 atoms, 2×2×2 k-mesh) on 16 vCPUs, summing to 97 min.", "PBEsol+U single point, 4 runs (22 atoms, spin-polarised): from 9 s (24 k-points, light settings) to 17 s (45 k-points) on 4 vCPUs (AMD EPYC), summing to 51 s.", "PBEsol+U single point (22 atoms, 144 k-points, spin-polarised): 17 s on 16 vCPUs (AMD EPYC).", "PBEsol+U search for the lowest filling of the orbitals, 2 runs (22 atoms, 12 k-points, spin-polarised, light settings): 8 to 39 s each on 4 vCPUs (AMD EPYC).", "PBEsol+U relaxation (22 atoms, 45 k-points, spin-polarised, 6 steps): 11 s on 16 vCPUs (AMD EPYC).", "PBEsol+U single point with band energies, 2 runs (22 atoms, 144 k-points, spin-polarised): 16 s (bands at 45 k-points) and 38 s (bands at 153 k-points) on 16 vCPUs (AMD EPYC).", "PBEsol+U DFPT permittivity and Born charges with their ground state (22 atoms, 96 k-points, 256-point k-mesh for the field's response in a reduced basis, spin-polarised): 5.2 min on 16 vCPUs (AMD EPYC).", "phono3py and FourPhonon, phonon Boltzmann transport with three-phonon scattering and randomly sampled four-phonon processes, after a fit of force constants to given forces (22 atoms, 350 three-phonon q-points): 7.1 min on 16 vCPUs (Intel Xeon).", "Together these used 30 vCPU-hours."]}}